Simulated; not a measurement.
{"series": "Ions by the loss of H from CH2ClX, in the gas", "what_changes": "the ligand X", "about": "These values are gathered from the members' own records, and the series may have further members that aren't given here. A pair of members is compared in the methods that have both. The methods disagree on it if two put it in opposite orders, each by more than any stated margin, and it's otherwise too close to tell if one is within that margin. Signs are counted likewise. A percentage is null where the mean size is within the margin. Agreement between methods doesn't show that they're right.", "quantities": [{"quantity": "the threshold at 0 K of dissociative attachment, with the electron on what is lost, in eV", "methods_and_checks": ["A threshold is the least energy that an electron has to bring for the parts at rest, with no barrier or resonance calculated, and a negative one means that the step gives out energy. Single points in PySCF, in a triple-zeta basis with diffuse functions (quadruple zeta for CCSD(T)), on ωB97X-D3(BJ) structures, with a shared spin–orbit shift and, unless the value is vertical, zero-point energy. A member may never have been made. Each ion has the lowest form that any start reached. Other isomers weren't searched for, and may lie lower. Thresholds of attachment aren't checked against measurements."], "members": [{"member": "e⁻ + CH2FCl → CHFCl + H⁻ (X = F)", "ωB97M-V": 3.42, "PBE0-D3(BJ)": 3.42, "r²SCAN-D4": 3.27, "B2GP-PLYP-D3(BJ)": 3.59, "CCSD(T)": 3.48}, {"member": "e⁻ + CH2ClBr → CHClBr + H⁻ (X = Br)", "ωB97M-V": 3.32, "PBE0-D3(BJ)": 3.33, "r²SCAN-D4": 3.17, "B2GP-PLYP-D3(BJ)": 3.5, "CCSD(T)": 3.38}, {"member": "e⁻ + CH2ClI → CHClI + H⁻ (X = I)", "ωB97M-V": 3.31, "PBE0-D3(BJ)": 3.32, "r²SCAN-D4": 3.15, "B2GP-PLYP-D3(BJ)": 3.49, "CCSD(T)": 3.35}], "agreement": {"margin": 0.05, "all methods": {"on_each_member's_sign": {"agree": 3, "disagree": 0}, "on_each_pair's_order": {"agree": 2, "disagree": 0, "too_close_to_tell": 1}}, "PBE0-D3(BJ) against ωB97M-V": {"on_each_member's_sign": {"agree": 3, "disagree": 0}, "on_each_pair's_order": {"agree": 2, "disagree": 0, "too_close_to_tell": 1}, "mean_difference": 0.00667, "mean_absolute_difference_as_percent_of_the_mean_size": 0.2, "mean_absolute_difference_in_changes_between_members_as_percent_of_their_mean_size": 9.1}, "r²SCAN-D4 against ωB97M-V": {"on_each_member's_sign": {"agree": 3, "disagree": 0}, "on_each_pair's_order": {"agree": 2, "disagree": 0, "too_close_to_tell": 1}, "mean_difference": -0.153, "mean_absolute_difference_as_percent_of_the_mean_size": 4.6, "mean_absolute_difference_in_changes_between_members_as_percent_of_their_mean_size": 9.1}, "B2GP-PLYP-D3(BJ) against ωB97M-V": {"on_each_member's_sign": {"agree": 3, "disagree": 0}, "on_each_pair's_order": {"agree": 2, "disagree": 0, "too_close_to_tell": 1}, "mean_difference": 0.177, "mean_absolute_difference_as_percent_of_the_mean_size": 5.3, "mean_absolute_difference_in_changes_between_members_as_percent_of_their_mean_size": 9.1}, "CCSD(T) against ωB97M-V": {"on_each_member's_sign": {"agree": 3, "disagree": 0}, "on_each_pair's_order": {"agree": 2, "disagree": 0, "too_close_to_tell": 1}, "mean_difference": 0.0533, "mean_absolute_difference_as_percent_of_the_mean_size": 1.6, "mean_absolute_difference_in_changes_between_members_as_percent_of_their_mean_size": 18.2}}}, {"quantity": "the threshold at 0 K of dissociative ionisation, in eV", "methods_and_checks": ["A threshold is the least energy that an electron has to bring for the parts at rest, with no barrier or resonance calculated, and a negative one means that the step gives out energy. Single points in PySCF, in a triple-zeta basis with diffuse functions (quadruple zeta for CCSD(T)), on ωB97X-D3(BJ) structures, with a shared spin–orbit shift and, unless the value is vertical, zero-point energy. A member may never have been made. Each ion has the lowest form that any start reached. Other isomers weren't searched for, and may lie lower. The check that follows covers only the members that are marked as within it. On 16 measured thresholds of dissociative ionisation (of halomethanes, three hydrides and three carbonyls), ωB97M-V is off by a mean of 0.25 eV (2.1%), which passes the limit of 3% that was set beforehand, as do its trends."], "members": [{"member": "e⁻ + CH2FCl → CHFCl⁺ + H + 2 e⁻ (X = F)", "note": "It's within the check.", "ωB97M-V": 12.51, "PBE0-D3(BJ)": 12.51, "r²SCAN-D4": 12.47, "B2GP-PLYP-D3(BJ)": 12.52, "CCSD(T)": 12.62}, {"member": "e⁻ + CH2ClBr → CHClBr⁺ + H + 2 e⁻ (X = Br)", "note": "It's within the check.", "ωB97M-V": 12.21, "PBE0-D3(BJ)": 12.13, "r²SCAN-D4": 12.07, "B2GP-PLYP-D3(BJ)": 12.13, "CCSD(T)": 12.27}, {"member": "e⁻ + CH2ClI → CHClI⁺ + H + 2 e⁻ (X = I)", "note": "It's within the check.", "ωB97M-V": 12.06, "PBE0-D3(BJ)": 11.95, "r²SCAN-D4": 11.88, "B2GP-PLYP-D3(BJ)": 11.93, "CCSD(T)": 12.05}], "agreement": {"margin": 0.05, "all methods": {"on_each_member's_sign": {"agree": 3, "disagree": 0}, "on_each_pair's_order": {"agree": 3, "disagree": 0}}, "PBE0-D3(BJ) against ωB97M-V": {"on_each_member's_sign": {"agree": 3, "disagree": 0}, "on_each_pair's_order": {"agree": 3, "disagree": 0}, "mean_difference": -0.0633, "mean_absolute_difference_as_percent_of_the_mean_size": 0.5, "mean_absolute_difference_in_changes_between_members_as_percent_of_their_mean_size": 24.4}, "r²SCAN-D4 against ωB97M-V": {"on_each_member's_sign": {"agree": 3, "disagree": 0}, "on_each_pair's_order": {"agree": 3, "disagree": 0}, "mean_difference": -0.12, "mean_absolute_difference_as_percent_of_the_mean_size": 1.0, "mean_absolute_difference_in_changes_between_members_as_percent_of_their_mean_size": 31.1}, "B2GP-PLYP-D3(BJ) against ωB97M-V": {"on_each_member's_sign": {"agree": 3, "disagree": 0}, "on_each_pair's_order": {"agree": 3, "disagree": 0}, "mean_difference": -0.0667, "mean_absolute_difference_as_percent_of_the_mean_size": 0.6, "mean_absolute_difference_in_changes_between_members_as_percent_of_their_mean_size": 31.1}, "CCSD(T) against ωB97M-V": {"on_each_member's_sign": {"agree": 3, "disagree": 0}, "on_each_pair's_order": {"agree": 3, "disagree": 0}, "mean_difference": 0.0533, "mean_absolute_difference_as_percent_of_the_mean_size": 0.5, "mean_absolute_difference_in_changes_between_members_as_percent_of_their_mean_size": 26.7}}}, {"quantity": "the threshold at 0 K of dissociative attachment, with the electron on what remains, in eV", "methods_and_checks": ["A threshold is the least energy that an electron has to bring for the parts at rest, with no barrier or resonance calculated, and a negative one means that the step gives out energy. Single points in PySCF, in a triple-zeta basis with diffuse functions (quadruple zeta for CCSD(T)), on ωB97X-D3(BJ) structures, with a shared spin–orbit shift and, unless the value is vertical, zero-point energy. A member may never have been made. Each ion has the lowest form that any start reached. Other isomers weren't searched for, and may lie lower. Thresholds of attachment aren't checked against measurements."], "members": [{"member": "e⁻ + CH2FCl → CHFCl⁻ + H (X = F)", "ωB97M-V": 3.03, "PBE0-D3(BJ)": 3.09, "r²SCAN-D4": 3.01, "B2GP-PLYP-D3(BJ)": 3.07, "CCSD(T)": 3.06}, {"member": "e⁻ + CH2ClBr → CHClBr⁻ + H (X = Br)", "ωB97M-V": 2.55, "PBE0-D3(BJ)": 2.55, "r²SCAN-D4": 2.47, "B2GP-PLYP-D3(BJ)": 2.55, "CCSD(T)": 2.53}, {"member": "e⁻ + CH2ClI → CHClI⁻ + H (X = I)", "ωB97M-V": 2.42, "PBE0-D3(BJ)": 2.39, "r²SCAN-D4": 2.31, "B2GP-PLYP-D3(BJ)": 2.41, "CCSD(T)": 2.38}], "agreement": {"margin": 0.05, "all methods": {"on_each_member's_sign": {"agree": 3, "disagree": 0}, "on_each_pair's_order": {"agree": 3, "disagree": 0}}, "PBE0-D3(BJ) against ωB97M-V": {"on_each_member's_sign": {"agree": 3, "disagree": 0}, "on_each_pair's_order": {"agree": 3, "disagree": 0}, "mean_difference": 0.01, "mean_absolute_difference_as_percent_of_the_mean_size": 1.1, "mean_absolute_difference_in_changes_between_members_as_percent_of_their_mean_size": 14.8}, "r²SCAN-D4 against ωB97M-V": {"on_each_member's_sign": {"agree": 3, "disagree": 0}, "on_each_pair's_order": {"agree": 3, "disagree": 0}, "mean_difference": -0.07, "mean_absolute_difference_as_percent_of_the_mean_size": 2.6, "mean_absolute_difference_in_changes_between_members_as_percent_of_their_mean_size": 14.8}, "B2GP-PLYP-D3(BJ) against ωB97M-V": {"on_each_member's_sign": {"agree": 3, "disagree": 0}, "on_each_pair's_order": {"agree": 3, "disagree": 0}, "mean_difference": 0.01, "mean_absolute_difference_as_percent_of_the_mean_size": 0.6, "mean_absolute_difference_in_changes_between_members_as_percent_of_their_mean_size": 8.2}, "CCSD(T) against ωB97M-V": {"on_each_member's_sign": {"agree": 3, "disagree": 0}, "on_each_pair's_order": {"agree": 3, "disagree": 0}, "mean_difference": -0.01, "mean_absolute_difference_as_percent_of_the_mean_size": 1.1, "mean_absolute_difference_in_changes_between_members_as_percent_of_their_mean_size": 11.5}}}]}